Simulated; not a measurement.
{"formula": "SrMg2TcN4", "space_group": "Pmn2_1", "property": "band gap", "method": {"name": "HSE06, without phonons or spin–orbit coupling", "program": "dft", "known_error": "In our one test on a magnet of a 4d or 5d metal HSE06's gap was about 2 eV wider than the measured one, and in 44 magnetic insulators of 3d metals it missed by 0.7 eV on average."}, "notes": ["Whether the gap is direct is judged in the zone of the magnetic cell, which is twice as large as the crystal's primitive cell and folds its bands.", "An atomic sphere holds only a third to three quarters of a 4d or 5d ion's spin.", "The remaining notes are on the crystal's structure and ground state.", "r²SCAN can choose the wrong magnetic order, or give one to a crystal that really has none."], "caution": "Some of these results are doubtful; see the notes after them.", "structure": {"cell": {"a": 7.441, "b": 5.71, "c": 5.476}, "sites": [["Sr", "2a", 0, 0.1832, 0], ["Mg", "4b", 0.2466, 0.3246, 0.4847], ["Tc", "2a", 0, 0.8027, 0.4752], ["N", "2a", 0, 0.1293, 0.521], ["N", "2a", 0, 0.7597, 0.1399], ["N", "4b", 0.1989, 0.6624, 0.6118]], "relaxed_in": "r²SCAN", "starting_structure": "a calculated one from the Alexandria database"}, "values": {"band_gap_eV": 1.38, "gap_type": "indirect, but nearly direct", "least_direct_gap_eV": 1.39, "sizes_of_the_largest_moments_within_atomic_spheres_μB": {"Tc": 0.47}}, "ground_state": {"method": "r²SCAN", "program": "dft", "energy_above_hull_meV_per_atom": 23, "band_gap_eV": 0.31, "magnetic_order": "antiferromagnetic"}, "notes_on_the_results": {"notes": ["HSE06 can hold up moments and open a false gap in a compound of a 4d or 5d metal that is really a metal, as many ruthenates and molybdates are."]}, "run_times": {"this_property": ["HSE06 single point with band energies (32 atoms, 16 k-points, bands at 5 k-points, spin-polarised): 3.9 min on 16 vCPUs (Intel Xeon)."]}}